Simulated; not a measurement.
{"formula": "Zr2N2S", "space_group": "P6_3/mmc", "property": "surface energy and band edges", "of": {"face": "(0 0 0 1)", "termination": "half a plane of S, with Zr at 1.90 Å beneath it as cut"}, "method": {"name": "r²SCAN on a slab, with HSE06 for the band edges that are marked so", "program": "dft", "known_error": "In our tests on ten faces, ionisation energies were on average 0.4 eV off in HSE06 and 0.8 in r²SCAN, and up to 1.1 and 1.7 too low (MgO), and seven faces' affinities 0.3 and 0.4 eV off on average, and up to 0.9 and 1.2; the surface energy is untested."}, "notes": ["The cut leaves half of one plane on each side, and a face that ends in a whole plane can have very different values.", "The cut breaks 26.5 Zr–S (2.83 Å) bonds per nm², for the two new faces together.", "The slab is bare and stoichiometric. A learned potential (PET-OMat) chose its cut and starting positions, from which r²SCAN relaxed it, with its middle held. A reconstruction may have been missed."], "values": {"surface_energy_J_per_m2": 1.19, "ionisation_energy_eV": 6.33, "electron_affinity_eV": 5.43, "ionisation_energy_hse06_eV": 6.69, "electron_affinity_hse06_eV": 5.26, "gap_at_face_eV": 0.9, "tensile_surface_stress_averaged_over_directions_N_per_m": -0.6, "outer_atoms_move_out_from_slab_middle_A": {"S": -0.19}}, "structure": {"cell": {"a": 3.617, "c": 12.87}, "sites": [["Zr", "4f", "1/3", "2/3", 0.1021], ["N", "4f", "1/3", "2/3", 0.5677], ["S", "2b", 0, 0, 0.25]], "relaxed_in": "r²SCAN", "starting_structure": "a measured one from the Crystallography Open Database", "slab": {"atoms": 40, "thickness_A": 25.7, "surface_cell": {"a": 3.62, "b": 6.26, "gamma": 90.0}}}, "ground_state": {"method": "r²SCAN", "program": "dft", "energy_above_hull_meV_per_atom": 0, "magnetic_order": "none"}, "notes_on_the_results": {"notes": ["The remaining notes are on the crystal's structure and ground state.", "At its size, the gap in r²SCAN is typically 20 to 40% too narrow, by our tests, and can be under half the real one."]}, "run_times": {"this_property": ["The learned potential PET-OMat, first guess at the structure, which DFT may not use (10 atoms): 12 s on 4 vCPUs (Intel Xeon).", "The learned potential PET-OMat, screening and relaxations of candidate slabs, 3 runs (at most 128 atoms): from 56 s (1 face) to 5.6 min (14 faces) on 16 vCPUs, summing to 7.6 min.", "r²SCAN relaxation in a fixed cell (20 atoms, 15 k-points, cell with vacuum, 7 steps): 22 s on 4 vCPUs (Intel Xeon 6975P-C).", "r²SCAN single point, 3 runs: from 9 s (10 atoms, 96 k-points) to 21 s (20 atoms, 24 k-points, cell with vacuum) on 4 vCPUs (Intel Xeon), summing to 44 s.", "r²SCAN relaxation in a fixed cell, 5 runs (cell with vacuum): from 16 s (40 atoms, 10 k-points, 6 steps) to 40 s (60 atoms, 14 k-points, 6 steps) on 16 vCPUs (AMD EPYC), summing to 1.9 min.", "r²SCAN single point, 5 runs (cell with vacuum): from 13 s (40 atoms, 10 k-points) to 24 s (60 atoms, 16 k-points) on 16 vCPUs (AMD EPYC), summing to 94 s.", "r²SCAN single point, 4 runs: from 13 s (40 atoms, 4 k-points, cell with vacuum) to 31 s (40 atoms, 12 k-points, cell with vacuum) on 4 vCPUs (AMD EPYC), summing to 78 s.", "r²SCAN single point with band energies, 3 runs (cell with vacuum): from 32 s (40 atoms, 24 k-points, bands at 26 k-points) to 45 s (60 atoms, 16 k-points, bands at 21 k-points) on 16 vCPUs (AMD EPYC), summing to 2.0 min.", "r²SCAN single point with band energies, 2 runs (10 atoms, bands at 1 k-point): 6 s (72 k-points) and 7 s (192 k-points) on 4 vCPUs (AMD EPYC).", "HSE06 single point with band energies (10 atoms, 192 k-points, bands at 1 k-point): 18 s on 16 vCPUs (AMD EPYC).", "HSE06 single point, 3 runs (cell with vacuum): from 22 s (20 atoms, 8 k-points) to 1.8 min (40 atoms, 10 k-points) on 16 vCPUs (AMD EPYC), summing to 2.7 min.", "Together these used 4.5 vCPU-hours.", "These runs were for 3 cuts of its faces together."]}}